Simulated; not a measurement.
{"formula": "NpCoC2", "space_group": "Amm2", "property": "electric field gradients and quadrupole couplings", "method": {"name": "r²SCAN", "program": "dft", "known_error": "In our tests on 74 crystals, none a known magnet or with a U, 83 quadrupole couplings lay typically 10% from the measured ones, but small ones can be far off, and in four salts with nearly degenerate d orbitals Fe's Mössbauer splittings were mostly 1.6 to 3 times too large."}, "notes": ["The gradients are for atoms at rest. Vzz is the tensor's principal value of largest size. A coupling is the size of eQVzz/h, for the isotope's tabulated quadrupole moment Q (Stone, IAEA, INDC(NDS)-0833, 2021).", "Spin–orbit coupling is left out, which can move the gradients at and beside Np. In our tests it moved some heavy elements' by next to nothing, and Bi's in Bi₂Se₃ by over half.", "The gradients are those of the magnetic state, whose order, uneven filling of the orbitals or slight distortion can give a site a gradient or an asymmetry that the structure's symmetry forbids. Where it makes a site's atoms differ, the largest is given. An NQR line leaves out the hyperfine field of that order, which would split it.", "The remaining notes are on the crystal's structure and ground state.", "A partly filled 5f shell has several states in r²SCAN, and a calculation can end in one that is up to 0.1 eV per atom above the lowest, with another gap and another ranking of the magnetic orders. In our tests, r²SCAN's volumes for metals with moments on uranium, plutonium or americium ran from 6% too small to 15% too large.", "The ground state's moments on neptunium are the spins alone, without the orbital moments that spin–orbit coupling brings. The real moments on neptunium, and their order, may be quite different, and in many such metals they vanish.", "DFT can miss strong correlation in the 5f bands of neptunium, so the real states at the Fermi level may be quite different.", "r²SCAN can give a metal moments that are too large, or that the real one lacks, and can choose the wrong order."], "caution": "Some of these results are doubtful; see the notes after them.", "structure": {"cell": {"a": 3.666, "b": 4.434, "c": 6.099}, "sites": [["Np", "2a", 0, 0, 0], ["Co", "2b", 0.5, 0, 0.3963], ["C", "4e", 0.5, 0.1571, 0.6973]], "relaxed_in": "r²SCAN", "starting_structure": "a calculated one, made by putting other elements into a structure from the Materials Project or the Crystallography Open Database and relaxing it with the learned potential PET-OMat"}, "values": {"sites": {"Np": {"Vzz_1e21_V_per_m2": null}, "Co": {"Vzz_1e21_V_per_m2": 6.36, "asymmetry": 0.47, "Vzz_axis": "along a", "isotope": "59Co", "quadrupole_coupling_size_MHz": 64.6, "highest_NQR_line_MHz": 13.5}, "C": {"Vzz_1e21_V_per_m2": -2.22, "asymmetry": 0.92}}}, "ground_state": {"method": "r²SCAN", "program": "dft", "energy_above_hull_meV_per_atom": 0, "magnetic_order": "antiferromagnetic", "kind_of_order_is_decided_in_this_method": false}, "notes_on_the_results": {"notes": ["In 10²¹ V/m², Vzz comes out as −22.0 (asymmetry 0.84) at Np. That isn't given as a value, since the f shell may be partly filled, and this calculation can't be relied on for which of its orbitals are filled.", "By Löwdin's projections, Co's d orbitals hold 7.78 electrons, and dxy + dx²−y² − (dxz + dyz)/2 − dz² is −0.30, with z along the axis of Vzz. These counts move charge from anions to cations, so they compare only between sites with like neighbours, and to about 0.03 electron. A positive imbalance makes Vzz more positive, but uneven p orbitals, which aren't counted, often outweigh it.", "At C, a coarser mesh of k-points may change the gradient by up to a quarter, or by 0.04 × 10²¹ V/m² where it is small.", "Where the asymmetry is near 1, Vzz's sign and axis say little.", "The remaining notes are on the crystal's structure and ground state.", "Learned potentials relaxed some other structures of this formula and put them higher, and DFT didn't calculate them, so one may still be lower.", "The magnetic order is undecided, since the lowest states are too close to rank with confidence.", "Spin–orbit coupling takes the ground state's density of states at the Fermi level from 0.40 to 0.51 per eV per atom."]}, "run_times": {"this_property": ["r²SCAN single point with electric field gradients, 2 runs (8 atoms, spin-polarised): 2.0 min (1,872 k-points) and 6.0 min (4,032 k-points) on 16 vCPUs (Intel Xeon).", "r²SCAN single point (8 atoms, 2,268 k-points, spin-polarised): 3.1 min on 16 vCPUs (Intel Xeon).", "Together these used 3.0 vCPU-hours."]}}